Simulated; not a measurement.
{"formula": "CuTe", "space_group": "C2/m", "property": "Bader charges", "method": {"name": "r²SCAN, with Bader's analysis of the density", "program": "our DFT code", "known_error": "In our tests on over 100 crystals, our DFT code's and VASP's mean charges of an element differed by 0.01 e in the median, and by about 0.3 e at most, in perchlorates, where our DFT code's match a calculation with all the electrons."}, "notes": ["A Bader charge is not an oxidation state: in a salt it's usually smaller, and in an alloy it also counts how the atoms share the space.", "Our own script averages the atoms' charges, and gives any maximum of the density on a bond between two like atoms of a non-metal or metalloid to those atoms.", "Electrons between the atoms, as in an electride, count as an atom's unless the density has a maximum there.", "The values leave out spin–orbit coupling."], "structure": {"cell": {"a": 5.089, "b": 6.539, "c": 5.79, "beta": 104.41}, "sites": [["Cu", "4g", 0, 0.1986, 0], ["Te", "4i", 0.2457, 0, 0.7284]], "relaxed_in": "r²SCAN", "starting_structure": "a calculated one from the Alexandria database"}, "values": {"mean_charges_e": {"Cu": 0.19, "Te": -0.19}, "mean_basin_volumes_Å3": {"Cu": 14.3, "Te": 32.4}}, "ground_state": {"method": "r²SCAN", "program": "our DFT code", "energy_above_hull_meV_per_atom": 17, "magnetic_order": "none"}, "notes_on_the_results": {"notes": ["The remaining notes are on the crystal's structure and ground state.", "The crystal lies 17 meV per atom above another structure of this formula, one from our own calculations in space group C2/m too but with its atoms arranged differently."]}, "run_times": {"this_property": ["Our DFT code, r²SCAN single point with Bader charges (4 atoms, 2,352 k-points): 16 s on 16 vCPUs (AMD EPYC)."]}}